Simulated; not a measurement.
{"formula": "BaTiV2O8", "space_group": "P-3m1", "property": "refractive index and optical absorption", "method": {"name": "r²SCAN by independent particles, moved to HSE06's gap, without excitons, local fields, phonons or spin–orbit coupling", "program": "dft", "known_error": "In our tests on 54 crystals with direct gaps over 1.2 eV, it missed the refractive index measured below the gap by 3% on average, while Abbe numbers were about a quarter too high, and absorption near the edge was often only half the measured."}, "notes": ["The onsets share the error of HSE06's gap. In our tests on 25 oxides of early transition metals to which it gave 2 to 4 eV, HSE06 missed the measured gap, mostly an edge of absorption, by 0.4 eV on average, and was usually too wide.", "The remaining notes are on the crystal's structure and ground state.", "In our tests on thirteen oxides of pentavalent V, the gap in r²SCAN was from 13% narrower than the measured one to 30% wider, and more often wider."], "structure": {"cell": {"a": 5.505, "c": 7.115}, "sites": [["Ba", "1a", 0, 0, 0], ["Ti", "1b", 0, 0, 0.5], ["V", "2d", "1/3", "2/3", 0.2603], ["O", "2d", "1/3", "2/3", 0.029], ["O", "6i", 0.1607, 0.8393, 0.3331]], "relaxed_in": "r²SCAN", "starting_structure": "a calculated one, made by putting other elements into a structure from the Materials Project or the Crystallography Open Database and relaxing it with the learned potential PET-OMat"}, "values": {"refractive_index_at_long_wavelengths": 2.04, "electronic_permittivity": 4.17, "refractive_index_at_589_nm": 2.12, "refractive_index_at_589_nm_by_polarisation": {"across c": 2.11, "along c": 2.14}, "birefringence_at_long_wavelengths": 0.042, "birefringence_at_589_nm": 0.036, "abbe_number": 19, "onset_of_direct_absorption_at_1_per_μm_eV": 4.13, "onset_above_band_gap_eV": 0.37, "onset_of_direct_absorption_at_10_per_μm_eV": 4.19, "direct_absorption_at_589_nm_per_μm": 0, "efficiency_of_an_ideal_solar_cell_0.5_μm_thick_by_direct_absorption_percent": 0.0}, "ground_state": {"method": "r²SCAN", "program": "dft", "energy_above_hull_meV_per_atom": 0, "magnetic_order": "none"}, "notes_on_the_results": {"notes": ["Every transition is moved up by 1.09 eV, which makes the least direct gap 3.76 eV, as in HSE06. That is also its band gap.", "The transition across r²SCAN's least direct gap, at Γ, is forbidden or nearly so: its Kane energy 2|p|²/m is under 0.01 eV. The first transition at that point whose mean Kane energy is 1 eV or more lies 0.39 eV higher.", "Direct absorption that is under 1 per μm, but can still matter in a thick piece, begins at the least direct gap of 3.76 eV.", "The polarisations' onsets lie close together: their spread, from where one reaches 1 per μm to where all do, is 0.06 eV.", "Up to 11 eV, the mean ε₂, smoothed, has peaks of 6.7 at 5.4 eV and 5.5 at 9.5 eV."]}, "run_times": {"this_property": ["HSE06 single point with band energies (12 atoms, 4×4×4 k-mesh, bands at 1 k-point): 17 s on 16 vCPUs (Intel Xeon).", "r²SCAN single point with independent-particle optics, 2 runs (12 atoms, 100 k-points): 16 s (1 k-point for the optics, 41 empty bands) and 9.1 min (60 empty bands) on 4 vCPUs (AMD EPYC).", "Together these used 42 vCPU-minutes."]}}